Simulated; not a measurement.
{"formula": "K4SrNp3O12", "space_group": "Im-3m", "property": "relaxed structure and formation energy", "method": {"name": "r²SCAN+U (U = 1 eV on Np)", "program": "dft", "known_error": "On 18 oxides and halides of Np and Pu in our tests, each left out of the fit of its elements' energies, it missed measured formation enthalpies by 0.04 eV per atom on average, but, partly against estimated enthalpies, it put some halides 0.05 to 0.27 too low."}, "notes": ["A learned potential took the relaxation's first steps, and DFT finished it. No distortion of lower symmetry was looked for, except any that an order of spins or orbitals brings, so the crystal may be unstable against one.", "The values with spin–orbit coupling rest on a further run, with no atom moved and the spins started along c. All the others leave it out.", "The hull is built from a list of measured and predicted phases of these elements, in the same method. Most of those were relaxed by a learned potential and then loosely by DFT, which in a few left the potential's cell as it was.", "The energies of the metals with a U, and of O₂, F₂ and Cl₂, each have a shift that is fitted to measured formation enthalpies.", "A label such as O1 counts that element's sites, in the structure's order.", "The formation energy is relative to bcc K, fcc Sr (ferromagnetic in r²SCAN, unlike the real metal; the moments lower that metal by about 8 meV per Sr atom), Np's fitted energy and O₂'s fitted energy.", "Our list of phases has no other structure of this formula, so none was compared.", "The moments on neptunium are the spins alone, without the orbital moment, which opposes the spin and is usually as large or larger. The real moments on neptunium, and their order, may be quite different, or they may vanish.", "Neptunium has no stable isotope, so this crystal is radioactive.", "The formation energy isn't corrected for spin–orbit coupling.", "In our tests on NpO₂ and PuO₂, the gap in r²SCAN+U was 0.9 to 1.4 eV too narrow (against the measured gaps in McCleskey et al., J. Appl. Phys. 113, 013515, 2013).", "With spin–orbit coupling a gap in r²SCAN+U is usually too narrow, so it needn't be nearer the real one than the gap without.", "r²SCAN+U can choose the wrong magnetic order, or give one to a crystal that really has none."], "caution": "Some of these results are doubtful; see the notes after them.", "values": {"formation_energy_eV_per_atom": -2.841, "energy_above_hull_meV_per_atom": 0, "band_gap_eV": 2.43, "density_g_per_cm3": 5.91, "volume_Å3_per_atom": 16.12, "magnetic_order": "antiferromagnetic", "kind_of_order_is_decided_in_this_method": true, "net_moment_μB_per_formula_unit": 0.0, "band_gap_with_spin_orbit_eV": 1.59, "dimensions_of_bonding": 3, "is_polar": false, "nearest_neighbours_Å": {"Np–O": 1.91, "Sr–O": 2.41, "K–O": 3.05}, "neighbours": {"K": "12 O (6 at 3.05 and 6 at 3.06 Å) [KO₁₂ cuboctahedron]", "Sr": "6 O at 2.41 Å [SrO₆ octahedron]", "Np": "6 O (2 at 1.91 and 4 at 2.16 Å, the nearest two 180° apart) [NpO₆ octahedron, uneven bonds]", "O1": "2 Np at 2.16 Å (180° apart) and 4 K at 3.05 Å", "O2": "1 Np at 1.91 Å, 1 Sr at 2.41 Å and 4 K at 3.06 Å"}, "shortest_distances_of_other_pairs_Å": {"K–Sr": 3.74, "K–Np": 3.74}, "lowest_mixture_of_other_formulas": [{"formula": "K2NpO4", "space_group": "I4/mmm", "share_of_atoms": 0.7, "formation_energy_eV_per_atom": -2.67, "structure_is_from": "the Materials Project"}, {"formula": "SrNpO4", "space_group": "Pbcm", "share_of_atoms": 0.3, "formation_energy_eV_per_atom": -3.217, "structure_is_by_analogy": true}], "energy_above_that_mixture_meV_per_atom": -7}, "structure": {"cell": {"a": 8.639}, "sites": [["K", "8c", 0.25, 0.25, 0.25], ["Sr", "2a", 0, 0, 0], ["Np", "6b", 0, 0.5, 0.5], ["O", "12d", 0.25, 0, 0.5], ["O", "12e", 0.2794, 0, 0]], "relaxed_in": "r²SCAN+U (U = 1 eV on Np)", "before_relaxation": {"source": "a calculated one from the Alexandria database", "space_group": "Im-3m", "cell": {"a": 8.72}, "sites": [["K", "8c", 0.25, 0.25, 0.25], ["Sr", "2a", 0, 0, 0], ["Np", "6b", 0, 0.5, 0.5], ["O", "12d", 0.25, 0, 0.5], ["O", "12e", 0.2791, 0, 0]]}}, "notes_on_the_results": {"notes": ["Through its 6 O, Sr shares corners with 6 Np. Through its 6 O, Np shares corners with 2 Sr and 4 Np (Np–O–Np 180°). That count leaves out K.", "The relaxed crystal is itself among the listed phases, one built by analogy with a form of K₄SrU₃O₁₂.", "Occupations of the f shells' natural orbitals, out of 1 for each spin, with U = 1 eV on Np: Np, majority 1.00, 0.50, 0.29 × 2, 0.15 × 2, 0.10 and minority 0.42, 0.21 × 2, 0.14 × 2, 0.10, 0.00. These 5f orbitals are found without spin–orbit coupling, which would mix them, so the real states are combinations of them.", "The electrons with a U may settle in several states, and this is the lowest that a search found in this cell.", "Whether the band gap is direct is left open, since the calculated cell, of 40 atoms, is nearly 8 copies of a smaller one, whose bands it folds together.", "Its band edges weren't searched for again with spin–orbit coupling, so its gap with that may be too wide."]}, "run_times": {"relaxation_and_ground_state": ["The learned potential PET-OMat, first guess at the structure, which DFT may not use (20 atoms): 11 s on 4 vCPUs (AMD EPYC).", "r²SCAN+U single point, 12 runs: from 13 s (20 atoms, 3×3×3 k-mesh, light settings) to 2.0 min (20 atoms, 108 k-points, spin-polarised) on 4 vCPUs (Intel Xeon), summing to 11 min.", "r²SCAN+U single point, 2 runs (spin-polarised): 19 s (40 atoms, 54 k-points) and 25 s (20 atoms, 3×3×3 k-mesh) on 16 vCPUs.", "r²SCAN+U search for the lowest filling of the orbitals, 2 runs (spin-polarised, light settings): 36 s (40 atoms, 4 k-points) and 2.4 min (20 atoms, 2×2×2 k-mesh) on 4 vCPUs (Intel Xeon).", "r²SCAN+U relaxation (20 atoms, 3×3×3 k-mesh, spin-polarised, 4 steps): 93 s on 4 vCPUs (Intel Xeon).", "r²SCAN+U single point with band energies, 3 runs (40 atoms, spin-polarised): from 60 s (3×3×3 k-mesh, bands at 9 k-points) to 96 s (54 k-points, bands at 20 k-points) on 16 vCPUs (Intel Xeon), summing to 4.0 min.", "r²SCAN+U+SOC single point with band energies (40 atoms, 3×3×3 k-mesh, bands at 9 k-points): 5.9 min on 16 vCPUs (AMD EPYC).", "Together these used 3.9 vCPU-hours."]}}